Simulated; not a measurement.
{"formula": "Ca3Au8Sb3", "space_group": "C2/m", "property": "Bader charges", "method": {"name": "r²SCAN, with Bader's analysis of the density", "program": "our DFT code", "known_error": "In our tests on over 100 crystals, our DFT code's and VASP's mean charges of an element differed by 0.01 e in the median, and by about 0.3 e at most, in perchlorates, where our DFT code's match a calculation with all the electrons."}, "notes": ["Sites are numbered by element in the order of the structure's list, and are given only where an element's atoms differ by 0.05 e or more.", "A Bader charge is not an oxidation state: in a salt it's usually smaller, and in an alloy it also counts how the atoms share the space.", "Our own script averages the atoms' charges, and gives any maximum of the density on a bond between two like atoms of a non-metal or metalloid to those atoms.", "Electrons between the atoms, as in an electride, count as an atom's unless the density has a maximum there.", "The values leave out spin–orbit coupling."], "values": {"mean_charges_e": {"Ca": 1.48, "Au": -0.59, "Sb": 0.09}, "charges_of_unlike_sites_e": {"Au1": -0.56, "Au2": -0.68, "Au3": -0.66, "Au4": -0.47, "Sb1": 0.27, "Sb2": 0.01}, "mean_basin_volumes_Å3": {"Ca": 14.4, "Au": 24.4, "Sb": 25.1}}, "structure": {"cell": {"a": 16.634, "b": 4.636, "c": 9.776, "beta": 123.72}, "sites": [["Ca", "2a", 0, 0, 0], ["Ca", "4i", 0.3023, 0, 0.2809], ["Au", "4i", 0.1302, 0, 0.8534], ["Au", "4i", 0.1404, 0, 0.4232], ["Au", "4i", 0.3376, 0, 0.9768], ["Au", "4i", 0.4997, 0, 0.3071], ["Sb", "2c", 0, 0, 0.5], ["Sb", "4i", 0.334, 0, 0.7026]], "relaxed_in": "r²SCAN", "starting_structure": "a calculated one from the Alexandria database"}, "ground_state": {"method": "r²SCAN", "program": "our DFT code", "energy_above_hull_meV_per_atom": 58, "magnetic_order": "none"}, "run_times": {"this_property": ["Our DFT code, r²SCAN single point with Bader charges (14 atoms, 288 k-points): 32 s on 16 vCPUs (Intel Xeon)."]}}